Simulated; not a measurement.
{"series": "on amorphous InGaZnO₄ with 6.9 OH per nm²: Ta(NtBu)(NEt₂)₃ loses one NEt₂ after another, the first as it arrives from the gas", "what_changes": "the number of ligands already lost", "about": "These values are gathered from the members' own records, and the series may have further members that aren't given here. A pair of members is compared in the methods that have both. The methods disagree on it if two put it in opposite orders, each by more than any stated margin, and it's otherwise too close to tell if one is within that margin. Signs are counted likewise. A percentage is null where the mean size is within the margin. Agreement between methods doesn't show that they're right.", "quantities": [{"quantity": "the barrier from the lowest earlier minimum on the surface to the saddle, in eV", "methods_and_checks": ["Plane-wave PAW DFT on slabs in the DFT code, with no zero-point terms. A learned potential proposed the structures, r²SCAN+rVV10 converged them, and any other method is a single point on those. This sort of step missed our check against measurements. Against 4 measured apparent activation energies, of silanes with silica's OH and of water with Al–CH₃, with zero-point terms added, r²SCAN+rVV10 was off by 0.27 eV on average (31% of their mean size), and too low in 2. On the same structures the error was 0.26 eV (30%) in HSE06-D3(BJ), 0.28 eV (33%) in rev-vdW-DF2, 0.48 eV (56%) in RPBE. Of 5 differences over 0.3 eV between those cases, r²SCAN+rVV10 had the right sign in 3, and was off by 0.45 eV (55%) on average. One reference was measured in supercritical CO₂, and one is our slope through two measured rates. No barrier of a metal precursor, or on a nitride, was checked. As a rough test of energies, one molecule's ligand exchanges in r²SCAN+rVV10 released this share of a whole cycle's measured heat, which includes the film's condensation: 72% for Al₂O₃. RPBE has no dispersion term, so can put a state that dispersion binds, as it does a large adsorbed molecule, far too high. The methods' agreement is therefore also counted without it."], "members": [{"member": "0", "note": "Its own record lists a doubt. It lies at whichever site of one amorphous patch its own search chose, so a difference from another member can be that of their sites.", "r²SCAN+rVV10": 0.17, "HSE06-D3(BJ)": 0.31, "rev-vdW-DF2": 0.22, "RPBE": 0.84}, {"member": "1", "note": "Its own record lists a doubt. It lies at whichever site of one amorphous patch its own search chose, so a difference from another member can be that of their sites.", "r²SCAN+rVV10": 0.95, "HSE06-D3(BJ)": 0.99, "rev-vdW-DF2": 0.88, "RPBE": 0.76}], "agreement": {"margin": 0.03, "all methods but RPBE": {"on_each_member's_sign": {"agree": 2, "disagree": 0}, "on_each_pair's_order": {"agree": 1, "disagree": 0}}, "all methods": {"on_each_member's_sign": {"agree": 2, "disagree": 0}, "on_each_pair's_order": {"agree": 0, "disagree": 1}}, "HSE06-D3(BJ) against r²SCAN+rVV10": {"on_each_member's_sign": {"agree": 2, "disagree": 0}, "on_each_pair's_order": {"agree": 1, "disagree": 0}, "mean_difference": 0.09, "mean_absolute_difference_as_percent_of_the_mean_size": 16.1, "mean_absolute_difference_in_changes_between_members_as_percent_of_their_mean_size": 12.8}, "rev-vdW-DF2 against r²SCAN+rVV10": {"on_each_member's_sign": {"agree": 2, "disagree": 0}, "on_each_pair's_order": {"agree": 1, "disagree": 0}, "mean_difference": -0.01, "mean_absolute_difference_as_percent_of_the_mean_size": 10.7, "mean_absolute_difference_in_changes_between_members_as_percent_of_their_mean_size": 15.4}, "RPBE against r²SCAN+rVV10": {"on_each_member's_sign": {"agree": 2, "disagree": 0}, "on_each_pair's_order": {"agree": 0, "disagree": 1}, "mean_difference": 0.24, "mean_absolute_difference_as_percent_of_the_mean_size": 76.8, "mean_absolute_difference_in_changes_between_members_as_percent_of_their_mean_size": 110.3}}}, {"quantity": "the largest rise on the whole way from the reactants to the products, any desorption included, in eV", "methods_and_checks": ["Plane-wave PAW DFT on slabs in the DFT code, with no zero-point terms. A learned potential proposed the structures, r²SCAN+rVV10 converged them, and any other method is a single point on those. This sort of step missed our check against measurements. Against 4 measured apparent activation energies, of silanes with silica's OH and of water with Al–CH₃, with zero-point terms added, r²SCAN+rVV10 was off by 0.27 eV on average (31% of their mean size), and too low in 2. On the same structures the error was 0.26 eV (30%) in HSE06-D3(BJ), 0.28 eV (33%) in rev-vdW-DF2, 0.48 eV (56%) in RPBE. Of 5 differences over 0.3 eV between those cases, r²SCAN+rVV10 had the right sign in 3, and was off by 0.45 eV (55%) on average. One reference was measured in supercritical CO₂, and one is our slope through two measured rates. No barrier of a metal precursor, or on a nitride, was checked. As a rough test of energies, one molecule's ligand exchanges in r²SCAN+rVV10 released this share of a whole cycle's measured heat, which includes the film's condensation: 72% for Al₂O₃. RPBE has no dispersion term, so can put a state that dispersion binds, as it does a large adsorbed molecule, far too high. The methods' agreement is therefore also counted without it."], "members": [{"member": "0", "note": "Its own record lists a doubt. It lies at whichever site of one amorphous patch its own search chose, so a difference from another member can be that of their sites.", "r²SCAN+rVV10": 0.17, "HSE06-D3(BJ)": 0.31, "rev-vdW-DF2": 0.22, "RPBE": 1.97}, {"member": "1", "note": "Its own record lists a doubt. It lies at whichever site of one amorphous patch its own search chose, so a difference from another member can be that of their sites.", "r²SCAN+rVV10": 1.32, "HSE06-D3(BJ)": 1.24, "rev-vdW-DF2": 1.14, "RPBE": 0.76}], "agreement": {"margin": 0.03, "all methods but RPBE": {"on_each_member's_sign": {"agree": 2, "disagree": 0}, "on_each_pair's_order": {"agree": 1, "disagree": 0}}, "all methods": {"on_each_member's_sign": {"agree": 2, "disagree": 0}, "on_each_pair's_order": {"agree": 0, "disagree": 1}}, "HSE06-D3(BJ) against r²SCAN+rVV10": {"on_each_member's_sign": {"agree": 2, "disagree": 0}, "on_each_pair's_order": {"agree": 1, "disagree": 0}, "mean_difference": 0.03, "mean_absolute_difference_as_percent_of_the_mean_size": 14.8, "mean_absolute_difference_in_changes_between_members_as_percent_of_their_mean_size": 19.1}, "rev-vdW-DF2 against r²SCAN+rVV10": {"on_each_member's_sign": {"agree": 2, "disagree": 0}, "on_each_pair's_order": {"agree": 1, "disagree": 0}, "mean_difference": -0.065, "mean_absolute_difference_as_percent_of_the_mean_size": 15.4, "mean_absolute_difference_in_changes_between_members_as_percent_of_their_mean_size": 20.0}, "RPBE against r²SCAN+rVV10": {"on_each_member's_sign": {"agree": 2, "disagree": 0}, "on_each_pair's_order": {"agree": 0, "disagree": 1}, "mean_difference": 0.62, "mean_absolute_difference_as_percent_of_the_mean_size": 158.4, "mean_absolute_difference_in_changes_between_members_as_percent_of_their_mean_size": 205.2}}}, {"quantity": "the reaction energy, in eV", "methods_and_checks": ["Plane-wave PAW DFT on slabs in the DFT code, with no zero-point terms. A learned potential proposed the structures, r²SCAN+rVV10 converged them, and any other method is a single point on those. This sort of step missed our check against measurements. Against 4 measured apparent activation energies, of silanes with silica's OH and of water with Al–CH₃, with zero-point terms added, r²SCAN+rVV10 was off by 0.27 eV on average (31% of their mean size), and too low in 2. On the same structures the error was 0.26 eV (30%) in HSE06-D3(BJ), 0.28 eV (33%) in rev-vdW-DF2, 0.48 eV (56%) in RPBE. Of 5 differences over 0.3 eV between those cases, r²SCAN+rVV10 had the right sign in 3, and was off by 0.45 eV (55%) on average. One reference was measured in supercritical CO₂, and one is our slope through two measured rates. No barrier of a metal precursor, or on a nitride, was checked. As a rough test of energies, one molecule's ligand exchanges in r²SCAN+rVV10 released this share of a whole cycle's measured heat, which includes the film's condensation: 72% for Al₂O₃. RPBE has no dispersion term, so can put a state that dispersion binds, as it does a large adsorbed molecule, far too high. The methods' agreement is therefore also counted without it."], "members": [{"member": "0", "note": "Its own record lists a doubt. It lies at whichever site of one amorphous patch its own search chose, so a difference from another member can be that of their sites.", "r²SCAN+rVV10": -2.63, "HSE06-D3(BJ)": -2.6, "rev-vdW-DF2": -2.29, "RPBE": -0.52}, {"member": "1", "note": "Its own record lists a doubt. It lies at whichever site of one amorphous patch its own search chose, so a difference from another member can be that of their sites.", "r²SCAN+rVV10": 1.32, "HSE06-D3(BJ)": 1.24, "rev-vdW-DF2": 1.14, "RPBE": -0.37}], "agreement": {"margin": 0.03, "all methods but RPBE": {"on_each_member's_sign": {"agree": 2, "disagree": 0}, "on_each_pair's_order": {"agree": 1, "disagree": 0}}, "all methods": {"on_each_member's_sign": {"agree": 1, "disagree": 1}, "on_each_pair's_order": {"agree": 1, "disagree": 0}}, "HSE06-D3(BJ) against r²SCAN+rVV10": {"on_each_member's_sign": {"agree": 2, "disagree": 0}, "on_each_pair's_order": {"agree": 1, "disagree": 0}, "mean_difference": -0.025, "mean_absolute_difference_as_percent_of_the_mean_size": 2.8, "mean_absolute_difference_in_changes_between_members_as_percent_of_their_mean_size": 2.8}, "rev-vdW-DF2 against r²SCAN+rVV10": {"on_each_member's_sign": {"agree": 2, "disagree": 0}, "on_each_pair's_order": {"agree": 1, "disagree": 0}, "mean_difference": 0.08, "mean_absolute_difference_as_percent_of_the_mean_size": 13.2, "mean_absolute_difference_in_changes_between_members_as_percent_of_their_mean_size": 13.2}, "RPBE against r²SCAN+rVV10": {"on_each_member's_sign": {"agree": 1, "disagree": 1}, "on_each_pair's_order": {"agree": 1, "disagree": 0}, "mean_difference": 0.21, "mean_absolute_difference_as_percent_of_the_mean_size": 96.2, "mean_absolute_difference_in_changes_between_members_as_percent_of_their_mean_size": 96.2}}}]}